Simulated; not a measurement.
{"formula": "CaSe", "space_group": "Fm-3m", "property": "the volume at which its energy is least, and the bulk modulus", "method": {"name": "AFQMC on the volume, starting from the crystal as relaxed in r²SCAN+rVV10", "program": "Our DFT code; VASP 6.6.1", "by_quantity": ["bulk modulus: AFQMC, under hydrostatic pressure; in a supercell of 8 atoms, carried to the infinite crystal by the RPA", "volume: AFQMC; in a supercell of 8 atoms, carried to the infinite crystal by the RPA"], "in_general": "Auxiliary-field quantum Monte Carlo (AFQMC), without a constraint, in a supercell of up to 168 electrons, carried to the infinite crystal by Hartree–Fock and the random-phase approximation (RPA). It takes three volumes, without vibrations. For twelve simple crystals its volumes lay 0.9% above the measurements in Goldzak et al. (2022) on average, and r²SCAN's 1.2%. Its bulk moduli missed by 2% (at most 8%), and r²SCAN's by 3%. Our DFT code does the random walk, with harder atomic datasets than a ground state's, at their own cutoff. VASP gives Hartree–Fock and the RPA. Our own scripts choose the supercells, extrapolate in the basis and the k-mesh, and add the parts.", "caveats": ["Our DFT code calculated the energy by auxiliary-field quantum Monte Carlo (AFQMC) at 23.33, 25.78 and 28.50 Å³ per atom, in a supercell of 8 atoms at one k-point, with a basis made from PBEsol's orbitals. VASP carried it to the infinite crystal by the random-phase approximation (RPA) on Hartree–Fock orbitals.", "The errors are judged from the walk's noise, and from our tests on other crystals against measurements and in larger supercells."]}, "notes": ["Our DFT code calculated the energy by auxiliary-field quantum Monte Carlo (AFQMC) at 23.33, 25.78 and 28.50 Å³ per atom, in a supercell of 8 atoms at one k-point, with a basis made from PBEsol's orbitals. VASP carried it to the infinite crystal by the random-phase approximation (RPA) on Hartree–Fock orbitals.", "The errors are judged from the walk's noise, and from our tests on other crystals against measurements and in larger supercells. The curve's shape is r²SCAN+rVV10's: the volume takes only its slope from AFQMC, and the bulk modulus its curvature too."], "values": {"volume_by_AFQMC_in_Å³_per_atom": 25.99, "correction_by_AFQMC_to_the_volume_in_%": 0.8, "bulk_modulus_by_AFQMC_in_GPa": 52}, "structure": {"cell": {"a": 5.909}, "sites": [["Ca", "4a", 0, 0, 0], ["Se", "4b", 0.5, 0.5, 0.5]], "relaxed_in": "r²SCAN+rVV10", "starting_structure": "a measured one from the Crystallography Open Database"}, "notes_on_the_results": {"notes": ["Volume by AFQMC: 25.99 ± 0.28 Å³ per atom, with the atoms at rest, which is 0.8% larger than r²SCAN+rVV10's 25.78. That makes a = 5.925 ± 0.022 Å. The difference is no more than the error, so it doesn't settle which volume is the larger.", "Bulk modulus by AFQMC: 52 ± 4 GPa, at that volume. On the same path r²SCAN+rVV10 gives 54 GPa, at its own volume.", "From the smallest volume to the largest, AFQMC's energy changes by −20 meV per atom, and r²SCAN+rVV10's by −5. Of AFQMC's, Hartree–Fock gives −204, the RPA's correlation 173 and the walk 10.", "Found in the same way, and set against r²SCAN+rVV10's, the volume with Hartree–Fock alone is far over 5% larger, and with the RPA on Hartree–Fock orbitals it is about 1% larger."], "on_the_method": {"uncertainty_of_the_calculation": {"bulk modulus": "4.0 GPa", "volume": "0.28 Å³ per atom"}}}, "run_times": {"this_calculation": ["Our DFT code, PBEsol ground state (2 atoms, 80 k-points): 1 s on 4 vCPUs (Intel Xeon).", "Our DFT code, r²SCAN+rVV10 relaxation in a fixed cell, 3 runs (2 atoms, 9×9×9 k-mesh, 1 step): 4 s each on 4 vCPUs (Intel Xeon), summing to 12 s.", "Our DFT code, free-projection AFQMC energy with its PBEsol orbitals, 3 runs (8 atoms, 1 k-point, 56 correlated electrons, 182 orbitals, statistical error of 0.7 meV per atom): 3.9 to 5.0 min each on 32 vCPUs (Intel Xeon), summing to 13 min."]}}